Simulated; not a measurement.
{"formula": "RbIn2UBr6", "space_group": "R3", "property": "electric field gradients and quadrupole couplings", "method": {"name": "r²SCAN+U (U = 1 eV on uranium)", "program": "dft", "known_error": "In our tests on 74 crystals, none a known magnet or with a U, 83 quadrupole couplings lay typically 10% from the measured ones, but small ones can be far off, and in four salts with nearly degenerate d orbitals Fe's Mössbauer splittings were mostly 1.6 to 3 times too large."}, "notes": ["The gradients are for atoms at rest. Vzz is the tensor's principal value of largest size. A coupling is the size of eQVzz/h, for the isotope's tabulated quadrupole moment Q (Stone, IAEA, INDC(NDS)-0833, 2021). A site's number counts its element's sites in the structure's order.", "Spin–orbit coupling is left out, which can move the gradients at and beside In and U. In our tests it moved some heavy elements' by next to nothing, and Bi's in Bi₂Se₃ by over half.", "The gradients are those of the magnetic state, whose order, uneven filling of the orbitals or slight distortion can give a site a gradient or an asymmetry that the structure's symmetry forbids. Where it makes a site's atoms differ, the largest is given. An NQR line leaves out the hyperfine field of that order, which would split it.", "The remaining notes are on the crystal's structure and ground state.", "The ground state's moments on uranium are the spins alone, without the orbital moments that spin–orbit coupling brings. The real moments on uranium, and their order, may be quite different, or they may vanish.", "In our tests on UO₂, CeO₂ and CeF₃, the gap in r²SCAN+U was about 1 to 3 eV too narrow (against the measured gaps in Chen and Kaltsoyannis, J. Phys. Chem. C 126, 11426, 2022; Lukens et al., Chemical Science, 2023; and Itoh et al., Journal of Luminescence, 2009).", "With spin–orbit coupling a gap in r²SCAN+U is usually too narrow, so it needn't be nearer the real one than the gap without.", "r²SCAN+U can choose the wrong magnetic order, or give one to a crystal that really has none."], "caution": "Some of these results are doubtful; see the notes after them.", "structure": {"cell": {"a": 8.321, "c": 20.611}, "sites": [["Rb", "3a", 0, 0, 0], ["In", "3a", 0, 0, 0.2093], ["In", "3a", 0, 0, 0.7209], ["U", "3a", 0, 0, 0.5149], ["Br", "9b", 0.0606, 0.718, 0.1095], ["Br", "9b", 0.0699, 0.3915, 0.2747]], "relaxed_in": "r²SCAN+U (U = 1 eV on uranium)", "starting_structure": "a calculated one from the Alexandria database"}, "values": {"sites": {"Rb": {"Vzz_1e21_V_per_m2": 1.95, "asymmetry": 0.0, "isotope": "87Rb", "quadrupole_coupling_size_MHz": 6.29, "highest_NQR_line_MHz": 3.14}, "In1": {"Vzz_1e21_V_per_m2": 1.02, "asymmetry": 0.0, "isotope": "115In", "quadrupole_coupling_size_MHz": 19.1, "highest_NQR_line_MHz": 3.18}, "In2": {"Vzz_1e21_V_per_m2": -1.58, "asymmetry": 0.0, "isotope": "115In", "quadrupole_coupling_size_MHz": 29.5, "highest_NQR_line_MHz": 4.91}, "U": {"Vzz_1e21_V_per_m2": null}, "Br1": {"Vzz_1e21_V_per_m2": -5.83, "asymmetry": 0.9, "Vzz_axis": "at 86° to its shortest bond (to U)", "isotope": "79Br", "quadrupole_coupling_size_MHz": 43.5, "highest_NQR_line_MHz": 24.5}, "Br2": {"Vzz_1e21_V_per_m2": -6.78, "asymmetry": 0.38, "Vzz_axis": "at 89° to its shortest bond (to U)", "isotope": "79Br", "quadrupole_coupling_size_MHz": 50.6, "highest_NQR_line_MHz": 25.9}}}, "ground_state": {"method": "r²SCAN+U", "program": "dft", "energy_above_hull_meV_per_atom": 44, "magnetic_order": "ferromagnetic", "kind_of_order_is_decided_in_this_method": false}, "notes_on_the_results": {"notes": ["In 10²¹ V/m², Vzz comes out as +0.56 (asymmetry 0.00) at U. That isn't given as a value, since the f shell may be partly filled, and this calculation can't be relied on for which of its orbitals are filled.", "By Löwdin's projections, Br1's p orbital along the axis of Vzz holds 1.87 electrons, and the two across it 1.79 each on average; Br2's p orbital along the axis of Vzz holds 1.87 electrons, and the two across it 1.78 each on average. These counts move charge from anions to cations, so they compare only between sites with like neighbours, and to about 0.03 electron. In our tests an imbalance of under 0.2 electron followed the gradient poorly.", "Where the asymmetry is near 1, Vzz's sign and axis say little.", "The remaining notes are on the crystal's structure and ground state.", "The magnetic order is undecided, since the lowest states are too close to rank with confidence. The spins lie 8.3 Å or more apart and hardly couple, so they would be paramagnetic at all but the lowest temperatures.", "The electrons with a U may settle in several states, and this is the lowest that a search found in this cell."]}, "run_times": {"this_property": ["r²SCAN+U single point with electric field gradients (10 atoms, 98 k-points, spin-polarised): 30 s on 16 vCPUs (Intel Xeon).", "r²SCAN+U single point (10 atoms, 98 k-points, spin-polarised): 26 s on 16 vCPUs (Intel Xeon).", "Together these used 15 vCPU-minutes."]}}